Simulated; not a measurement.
{"formula": "AuInS", "space_group": "P2_1/c", "property": "point defect", "of": {"defect": "Ba on Au's site"}, "method": {"name": "HSE06 supercell at one k-point, with the atoms held where r²SCAN left them after a search in PBEsol, and corrected for its size", "program": "VASP 6.6.1, with our DFT code for the band gap and the permittivities, and pydefect 0.10.1 for the correction"}, "notes": ["Charges from +1 to −1 were calculated, in a supercell of 48 atoms whose images lie 9.9 Å apart. There, at one mean-value k-point, away from Γ, VASP relaxed twelve defect structures with PBEsol, and then, with r²SCAN, the best at each charge that the defect held. A relaxation stops, often at its first step in the second functional, once it is predicted to gain under 4 meV more in the first or 8 meV in the second, and that gain is counted. One that runs out of steps may have up to 50 meV left. The size correction (after Kumagai and Oba) uses a static permittivity of 12 to 25 by axis.", "VASP then ran HSE06 on three of the defect's structures and on the perfect cell, with the atoms held. Those are the states that were stable in r²SCAN or might become so, and the hybrid hasn't tested any other charge. The valence-band top is the perfect cell's highest level, moved by r²SCAN's step from its k-point to the true top, and the gap of 1.4 eV is HSE06's by our DFT code. These values leave out spin–orbit coupling, which hardly changes the ground state's gap.", "Only the nearest neighbours are listed, so longer bonds may be left out.", "The remaining notes are on the crystal's structure and ground state.", "The gap in r²SCAN is typically 20 to 30% too narrow, by our tests."], "caution": "Some of these results are doubtful; see the notes after them.", "structure": {"cell": {"a": 6.608, "b": 6.419, "c": 7.206, "beta": 114.58}, "sites": [["Au", "4e", 0.2342, 0.2417, 0.2561], ["In", "4e", 0.3674, 0.6139, 0.1963], ["S", "4e", 0.1397, 0.6263, 0.8017]], "relaxed_in": "r²SCAN", "starting_structure": "a calculated one from the Alexandria database"}, "values": {"host_band_gap_eV": 1.39, "stable_charges": null, "transition_levels": [{"charges": "+1/0", "above_valence_band_eV": null, "below_conduction_band_eV": null}, {"charges": "0/-1", "above_valence_band_eV": null, "below_conduction_band_eV": null}]}, "ground_state": {"method": "r²SCAN", "program": "our DFT code", "energy_above_hull_meV_per_atom": 42, "magnetic_order": "none"}, "notes_on_the_results": {"notes": ["A carrier is widely spread in the hybrid. In so small a cell its exchange with itself and the size correction then make its level too deep, so that isn't settled.", "As the Fermi level rises through the gap, the defect's charge seems to go from +1 to 0, then −1. (+1/0) isn't settled, and came out 1.33 eV above the valence-band top and 0.06 eV below the conduction-band bottom. (0/−1) isn't settled, and came out 1.34 eV above the valence-band top and 0.05 eV below the conduction-band bottom.", "Counting from the valence-band top, the study from r²SCAN's energies, in the same gap, has (+1/0) shallow, about 0.018 eV from the conduction-band bottom by a hydrogen-like model.", "At a charge of +1, it has 4 S at 2.82 to 3.26 Å, 1 Au at 3.11 Å and 1 In at 3.41 Å, where Au had 2 S at 2.49 Å and 2 In at 2.64 Å (of which 1 In is now 3.64 Å away), and lies 1.7 Å off the site, and one Au atom has moved 0.9 Å away from the defect's site. At a charge of 0, with one unpaired electron and 49% of the atoms' spin on three In, one S and three Au, it has 4 S at 2.84 to 3.24 Å, 1 Au at 3.13 Å and 2 In at 3.33 to 3.46 Å, where Au had 2 S at 2.49 Å and 2 In at 2.64 Å (of which 1 In is now 3.56 Å away), and lies 1.7 Å off the site, and one Au atom has moved 0.9 Å away from the defect's site. At a charge of −1, it has 4 S at 2.86 to 3.42 Å, 1 Au at 3.16 Å and 1 In at 3.25 Å, where Au had 2 S at 2.49 Å and 2 In at 2.64 Å (of which 1 In is now 3.74 Å away), and lies 1.6 Å off the site.", "At a charge of 0 and −1 a carrier has a wide orbital, which in so small a cell gains up to 0.12 eV too much by exchange with itself, so it may be bound that much less.", "At a charge of −1 the extra electrons spread widely from each of the search's usual starting structures that settled in PBEsol, whose conduction band lies too low. So four distorted starting structures were relaxed again at a k-point where that band lies 0.08 eV higher. The lowest structure that kept those electrons localised gave no such state back at the usual k-point, with its atoms held. A DX centre isn't ruled out."], "on_the_method": {"known_error": "Twenty donors' levels were 0.13 eV from measured ones on average, but the eight deeper than 0.1 eV were 0.3 off and the worst 1.2."}}, "run_times": {"this_property": ["Our DFT code, r²SCAN single point (12 atoms, 36 k-points): 12 s on 4 vCPUs (Intel Xeon).", "Our DFT code, HSE06 single point with band energies (12 atoms, 64 k-points, bands at 7 k-points): 3.3 min on 16 vCPUs (AMD EPYC).", "Our DFT code, r²SCAN single point with band energies (12 atoms, 80 k-points, bands at 4 k-points): 20 s on 4 vCPUs (Intel Xeon).", "Our DFT code, r²SCAN DFPT Γ-point phonons, permittivity and Born charges with their ground state (12 atoms, 90 k-points, 7×7×7 k-mesh for the density and further k-points of its own for the field's response): 2.1 min on 16 vCPUs (AMD EPYC).", "pydefect, finite-size charge corrections, 13 runs: 1 to 3 s each on 4 vCPUs, summing to 27 s.", "Its runs, timed or not, include those on the perfect crystal, and the semilocal search for the defect's structures."]}}